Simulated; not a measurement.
{"film": "amorphous In–Zn oxide (In:Zn = 5:1)", "defect": "none", "method": "Plane-wave PAW DFT in VASP 6.6.1, with the potentials In_d, Ga_d_GW, Zn, O and H, at 450 eV, in a periodic amorphous cell of about 72 metal atoms, made self-consistent at the one k-point (¼, ¼, ¼). Each run begins with a rough one in PBEsol, which in a charged cell gives a BRMIX warning, as it starts from neutral atoms. Every run is a single point at a structure that r²SCAN relaxed in our DFT code, in a cell that a learned potential had quenched. r²SCAN and LAK are meta-GGAs, and HSE06 is a screened hybrid. A shift is a core electron's binding energy, as XPS sees it, less its element's mean in the perfect cell. An initial-state shift has no hole, and is that of the depth of r²SCAN's 1s level, for the metals too. A shift with the hole comes from the cost in total energy of taking an electron from one atom's O 1s, In 3d, Ga 2p or Zn 2p shell and out of the cell, while the valence electrons relax, without spin, and the atoms and the other core electrons are held. That cost less the 1s level's depth is set against its mean over eight O, or two atoms of that metal, drawn at random from the perfect cell, and the difference is added to the initial-state shift. So a cell's drawn atoms of one element have the same mean shift in every method, and the methods' agreement on the metals is partly by construction. The crystals were relaxed in r²SCAN in VASP, and then run likewise. In, Ga and Zn count as bonded to O within 2.65, 2.35 and 2.5 Å, and to H within 2.45, 2.2 and 2.25, and H to O within 1.3.", "film's_making": "The film is modelled by 7 cubic, periodic and stoichiometric cells of 174 atoms, with no surface and no hydrogen of their own. A learned potential cooled each from a melt, at 30 K/ps from 1,900 to 700 K, at no pressure. Most compositions were cooled more slowly, but those like this one then tend to crystallise. 1 more of this film's cells was dropped for beginning to crystallise. r²SCAN relaxed the cells to zero pressure, though a cube keeps a shear stress of about 1 GPa, and aged them: it put a vacancy (neutral, and +2) or a proton at each O, or a hydride beside each metal atom, relaxed, undid that and relaxed again, and kept any form that was over 0.04 eV lower with no O–O or metal–metal bond. A wider search can still find lower ones. A sputtered or ALD film isn't made so, and its structure may differ.", "known_errors": "An initial-state shift can have the wrong sign beside a defect: in our first 450 or so defects, r²SCAN's hole added 0.4 to 1.0 eV at a hydroxyl, and took 0.3 to 1.0 eV from a metal with trapped electrons, 0.2 ± 0.1 from a hydride's metal and 0.1 ± 0.2 from an O beside a vacancy. Beside a charged defect that was alone, with no free carriers, the shifts would be roughly 0.2 eV higher for each positive charge and lower for each negative one, which can be 100% of them, and that isn't added. The few drawn atoms leave the zero of the shifts with a hole unsure by about 0.04 eV, or 8% of a shift of 0.5 eV. In five defects' cells, a cutoff of 600 eV or four k-points moved r²SCAN's shifts by at most 0.01 eV, or 2% of their mean size. Between gases, such shifts were within about 5% of those of PySCF with all electrons, though each metal had only two or three gases. No larger cell was tried, and no second code has repeated a film.", "lab_check": "Against hydroxyls' measured O 1s shifts in eight crystalline hydroxides and oxyhydroxides, r²SCAN's were 14% (0.16 eV) off on average, mostly too small, which passes our bar of 25%. LAK's and HSE06's were 12% off. In amorphous InGaZnO₄, ZnGa₂O₄ and ZnAl₂O₄, seven separations of O 1s from a metal's line, less the same in that metal's own oxide, were 92% (0.23 eV) off in r²SCAN, which misses that bar, though the sources themselves scatter by 0.1 to 0.3 eV. The shifts of metal–metal bonds in GaSe and InSe had the right sign and were 33% too small, but are too few for a test. No shift at a vacancy or a hydride was checked.", "series": "XPS shifts: perfect cells of amorphous In–Zn oxide (In:Zn = 5:1)", "cell": {"name": "cell 5", "atoms": "In60 Zn12 O102", "side_Å": 13.24, "film's_density_g/cm³": 6.63}, "atoms": [{"line": "In 3d of atom 14", "neighbours": "O at 2.11, 2.14, 2.15, 2.23, 2.30 and 2.40 Å; nearest metal In at 3.21 Å", "initial-state_shift_in_r²SCAN_eV": -0.01, "shift_with_the_hole_eV": {"r²SCAN": -0.04, "LAK": -0.04, "HSE06": -0.04}}, {"line": "In 3d of atom 58", "neighbours": "O at 2.05, 2.13, 2.15, 2.20, 2.30 and 2.34 Å; nearest metal In at 3.06 Å", "initial-state_shift_in_r²SCAN_eV": 0.01, "shift_with_the_hole_eV": {"r²SCAN": 0.03, "LAK": 0.03, "HSE06": 0.03}}, {"line": "Zn 2p of atom 61", "neighbours": "O at 1.97, 2.02, 2.04 and 2.11 Å; nearest metal In at 3.12 Å", "initial-state_shift_in_r²SCAN_eV": 0.44, "shift_with_the_hole_eV": {"r²SCAN": 0.46, "LAK": 0.5, "HSE06": 0.48}}, {"line": "Zn 2p of atom 71", "neighbours": "O at 1.91, 1.97, 1.97 and 2.01 Å; nearest metal In at 3.01 Å", "initial-state_shift_in_r²SCAN_eV": -0.12, "shift_with_the_hole_eV": {"r²SCAN": -0.15, "LAK": -0.19, "HSE06": -0.17}}, {"line": "O 1s of atom 94", "neighbours_(and_how_many_O_each_metal_has)": "In at 2.08 Å (5 O), In at 2.14 Å (6 O), In at 2.21 Å (6 O), In at 2.30 Å (6 O)", "initial-state_shift_in_r²SCAN_eV": 0.18, "shift_with_the_hole_eV": {"r²SCAN": 0.21, "LAK": 0.21, "HSE06": 0.22}}, {"line": "O 1s of atom 119", "neighbours_(and_how_many_O_each_metal_has)": "In at 2.04 Å (6 O), In at 2.09 Å (6 O), In at 2.09 Å (5 O)", "initial-state_shift_in_r²SCAN_eV": -0.49, "shift_with_the_hole_eV": {"r²SCAN": -0.44, "LAK": -0.46, "HSE06": -0.45}}, {"line": "O 1s of atom 126", "neighbours_(and_how_many_O_each_metal_has)": "In at 2.03 Å (5 O), In at 2.06 Å (5 O), In at 2.12 Å (5 O)", "initial-state_shift_in_r²SCAN_eV": -0.17, "shift_with_the_hole_eV": {"r²SCAN": -0.04, "LAK": -0.03, "HSE06": -0.03}}, {"line": "O 1s of atom 128", "neighbours_(and_how_many_O_each_metal_has)": "Zn at 1.95 Å (4 O), In at 2.16 Å (5 O), In at 2.17 Å (6 O), In at 2.47 Å (5 O)", "initial-state_shift_in_r²SCAN_eV": 0.39, "shift_with_the_hole_eV": {"r²SCAN": 0.31, "LAK": 0.32, "HSE06": 0.31}}, {"line": "O 1s of atom 146", "neighbours_(and_how_many_O_each_metal_has)": "In at 2.09 Å (5 O), In at 2.19 Å (5 O), In at 2.25 Å (6 O)", "initial-state_shift_in_r²SCAN_eV": -0.21, "shift_with_the_hole_eV": {"r²SCAN": -0.37, "LAK": -0.35, "HSE06": -0.37}}, {"line": "O 1s of atom 149", "neighbours_(and_how_many_O_each_metal_has)": "Zn at 1.91 Å (4 O), Zn at 1.94 Å (5 O), In at 2.07 Å (5 O), In at 2.34 Å (6 O)", "initial-state_shift_in_r²SCAN_eV": -0.01, "shift_with_the_hole_eV": {"r²SCAN": 0.12, "LAK": 0.08, "HSE06": 0.08}}, {"line": "O 1s of atom 152", "neighbours_(and_how_many_O_each_metal_has)": "In at 2.10 Å (6 O), In at 2.15 Å (5 O), In at 2.29 Å (5 O), In at 2.42 Å (6 O)", "initial-state_shift_in_r²SCAN_eV": 0.35, "shift_with_the_hole_eV": {"r²SCAN": 0.21, "LAK": 0.22, "HSE06": 0.22}}, {"line": "O 1s of atom 173", "neighbours_(and_how_many_O_each_metal_has)": "In at 2.06 Å (4 O), In at 2.13 Å (6 O), In at 2.13 Å (6 O), In at 2.46 Å (6 O)", "initial-state_shift_in_r²SCAN_eV": 0.0, "shift_with_the_hole_eV": {"r²SCAN": 0.05, "LAK": 0.05, "HSE06": 0.06}}], "initial-state_shifts_of_all_its_atoms_in_r²SCAN_eV": {"In": {"atoms": 60, "standard_deviation": 0.26, "least": -0.73, "most": 0.71, "mean_by_neighbours,_where_three_or_more_have_them": {"the 26 with 5 O": 0.02, "the 32 with 6 O": -0.05}}, "Zn": {"atoms": 12, "standard_deviation": 0.25, "least": -0.31, "most": 0.44, "mean_by_neighbours,_where_three_or_more_have_them": {"the 9 with 4 O": 0.09, "the 3 with 5 O": -0.26}}, "O": {"atoms": 102, "standard_deviation": 0.31, "least": -0.65, "most": 0.92, "mean_by_neighbours,_where_three_or_more_have_them": {"the 6 with In2Zn": -0.36, "the 7 with In2Zn2": -0.03, "the 22 with In3": -0.27, "the 28 with In3Zn": 0.09, "the 38 with In4": 0.16}}}, "mean_binding_energy_of_O_1s_less_a_metal_line's,_less_the_same_in_its_crystalline_oxide_eV": {"In 3d, against In₂O₃": {"r²SCAN": -0.12, "LAK": -0.13, "HSE06": -0.13}, "Zn 2p, against ZnO": {"r²SCAN": -0.53, "LAK": -0.52, "HSE06": -0.49}}, "mean_seconds_for_one_hole_on_16_vCPUs,_with_the_last_two_starting_from_r²SCAN's_orbitals": {"the start in PBEsol": 230, "r²SCAN": 343, "LAK": 530, "HSE06": 2407}, "run_times": ["r²SCAN ground state, with core levels and field gradients, in VASP (174 atoms): 475 s on 16 vCPUs (AMD EPYC).", "single points with a core hole in r²SCAN, then LAK, then HSE06, in VASP, 12 runs (174 atoms): 2,187 to 4,622 s each on 16 vCPUs (AMD EPYC, Intel Xeon).", "LAK ground state, with core levels and field gradients, in VASP (174 atoms): 847 s on 16 vCPUs (AMD EPYC).", "HSE06 ground state, with core levels and field gradients, in VASP (174 atoms): 3,801 s on 16 vCPUs (AMD EPYC)."]}